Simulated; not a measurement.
{"formula": "TiVB4", "space_group": "P6/mmm", "property": "Bader charges", "method": {"name": "r²SCAN, with Bader's analysis of the density", "program": "our DFT code", "known_error": "In our tests on over 100 crystals, our DFT code's and VASP's mean charges of an element differed by 0.01 e in the median, and by about 0.3 e at most, in perchlorates, where our DFT code's match a calculation with all the electrons."}, "notes": ["A Bader charge is not an oxidation state: in a salt it's usually smaller, and in an alloy it also counts how the atoms share the space.", "Our own script averages the atoms' charges, and gives any maximum of the density on a bond between two like atoms of a non-metal or metalloid to those atoms.", "Electrons between the atoms, as in an electride, count as an atom's unless the density has a maximum there."], "structure": {"cell": {"a": 3.004, "c": 6.238}, "sites": [["Ti", "1a", 0, 0, 0], ["V", "1b", 0, 0, 0.5], ["B", "4h", "1/3", "2/3", 0.2568]], "relaxed_in": "r²SCAN", "starting_structure": "a calculated one from the Materials Project"}, "values": {"mean_charges_e": {"Ti": 1.51, "V": 1.33, "B": -0.71}, "mean_basin_volumes_Å3": {"Ti": 8.2, "V": 8.1, "B": 8.1}}, "ground_state": {"method": "r²SCAN", "program": "our DFT code", "energy_above_hull_meV_per_atom": 4, "magnetic_order": "none"}, "run_times": {"this_property": ["Our DFT code, r²SCAN single point with Bader charges (6 atoms, 2,048 k-points): 11 s on 4 vCPUs (AMD EPYC)."]}}